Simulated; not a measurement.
{"formula": "NaLaCd2O4", "space_group": "I4/mmm", "property": "band gap", "method": {"name": "HSE06, without phonons or spin–orbit coupling, but for the values that name the coupling", "program": "dft", "known_error": "In our tests on 31 oxides and halides of Zn, Cd, Ga, In, Ge, Sn or Sb, HSE06's gap was nearly always narrower than the measured one, by 0.55 eV on average."}, "notes": ["HSE06's band edges were sought on its k-mesh, at points where the ground state's bands lie at or near their edges, and where its own levels pointed to a narrower gap. So a place that symmetry doesn't fix is usually taken from those bands, and is only rough.", "Coordinates of k are in the reciprocal axes of the conventional cell."], "values": {"band_gap_eV": 1.67, "gap_type": "indirect", "valence_top_at": "near k = (0.56, 0, 0)", "conduction_bottom_at": "Γ", "least_direct_gap_eV": 1.94, "least_direct_gap_at": "Γ", "band_gap_with_spin_orbit_eV": 1.62}, "structure": {"cell": {"a": 4.807, "c": 9.693}, "sites": [["Na", "2a", 0, 0, 0], ["La", "2b", 0, 0, 0.5], ["Cd", "4d", 0, 0.5, 0.25], ["O", "4c", 0, 0.5, 0], ["O", "4e", 0, 0, 0.2489]], "relaxed_in": "r²SCAN", "starting_structure": "a calculated one from the Alexandria database"}, "ground_state": {"method": "r²SCAN", "program": "dft", "energy_above_hull_meV_per_atom": 34, "band_gap_eV": 0.92, "magnetic_order": "none"}, "notes_on_the_results": {"notes": ["The gap with spin–orbit coupling is HSE06's, less the 0.05 eV that the coupling takes from the gap in r²SCAN on this structure.", "In r²SCAN the coupling makes the gap direct."]}, "run_times": {"this_property": ["HSE06 single point with band energies (8 atoms, 147 k-points, bands at 6 k-points): 19 s on 16 vCPUs (Intel Xeon).", "r²SCAN+SOC single point with band energies (8 atoms, 128 k-points, with a search for the band edges over many further k-points): 10 s on 16 vCPUs (Intel Xeon).", "Together these used 7.7 vCPU-minutes.", "Of these, the runs added for a study of the band edges with spin–orbit coupling (methods run: r²SCAN+SOC) used 2.7 vCPU-minutes.", "A calculation may also rest on runs that weren't added for it."]}}